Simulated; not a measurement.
{"formula": "K2AgVS4", "space_group": "Fddd", "property": "the gap in a hybrid made for molecules, with unscreened exchange at long range", "method": {"name": "a long-range corrected hybrid, starting from the crystal as relaxed in r²SCAN+rVV10", "program": "dft", "settings": {"hybrid": "LC-wPBE"}, "run_in": "LC-ωPBE", "as_run": ["The DFT code calculated the crystal as relaxed in r²SCAN+rVV10, with no atom moved, in LC-ωPBE, which has no exact exchange at short range and 100% at long range, on PBE."], "in_general": "CAM-B3LYP (Yanai et al., 2004) and LC-ωPBE (Vydrov and Scuseria, 2006) lack a crystal's screening. Spin–orbit coupling and zero-point motion are left out. Allowing for those, in our tests CAM-B3LYP's gaps were 1 to 3 eV too wide in semiconductors and main-group oxides, and LC-ωPBE's 4 to 5, reaching 5 and 7 with partly filled d shells. CAM-B3LYP was within about 1 eV in alkali halides and alkaline-earth fluorides. The DFT code gives the levels and the moments. Our own scripts find the band edges, taking levels between the k-mesh's points from a like hybrid of shorter range."}, "notes": ["The DFT code calculated the crystal as relaxed in r²SCAN+rVV10, with no atom moved, in LC-ωPBE, which has no exact exchange at short range and 100% at long range, on PBE."], "structure": {"origin_choice": 2, "cell": {"a": 5.765, "b": 12.811, "c": 21.943}, "sites": [["K", "16g", 0.125, 0.125, 0.443], ["Ag", "8a", 0.125, 0.125, 0.125], ["V", "8b", 0.125, 0.125, 0.625], ["S", "32h", 0.0787, 0.2733, 0.9332]], "relaxed_in": "r²SCAN+rVV10", "starting_structure": "a measured one from the Crystallography Open Database"}, "values": {"band_gap_by_LC-ωPBE_in_eV": 7.02}, "notes_on_the_results": {"notes": ["Band gap (LC-ωPBE): 7.02 eV, indirect, from a point near k = (0.49, 0, 0) to a point near k = (0, 0.67, 0). The least direct gap is 7.17 eV, at a point near k = (0.49, 0, 0). r²SCAN+rVV10's own gap is 1.53 eV, from a point near k = (0.49, 0, 0) to Γ, and its least direct gap is 1.61 eV. Here k is in the reciprocal axes of the conventional cell."]}, "run_times": {"this_calculation": ["LC-ωPBE single point (16 atoms, 45 k-points): 2.6 min on 16 vCPUs (Intel Xeon).", "The DFT code, double-range-separated hybrid single point with band energies (16 atoms, 45 k-points, bands at 5 k-points): 5.1 min on 16 vCPUs (Intel Xeon).", "Together these used 2.1 vCPU-hours."]}}